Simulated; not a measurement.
{"material": "amorphous Si₆₈Al₂₀Y₁₂ oxide", "family": "silicate glasses and oxynitrides", "design": {"base": "Si", "second": "Y", "second_percent": 12, "third": "Al", "third_percent": 20, "fourth": null, "fourth_percent": 0, "nitrogen": 0}, "nominal_atomic_percent": {"Al": 7.04, "O": 64.79, "Si": 23.94, "Y": 4.23}, "method": "One cell of this glass, which learned potentials quenched from the melt and DFT then relaxed. One cell's values scatter about the glass's. Springs kept the hot anions from pairing. So fast a quench leaves more disorder than a real glass has, and the composition may really crystallise or unmix. VASP then calculated the cells in r²SCAN+rVV10 at one k-point, without spin. A cell counts as relaxed if no force is over 0.15 eV/Å. A learned potential proposes how the ions follow a strain or a field, and directions in which it slides are pinned. That can leave one cell's modulus a fifth too high. The moduli are Voigt's averages, an upper bound. Neighbours are counted within 1.32 times the cation's usual distance to its three nearest anions, and their means are over the cations. The mean bond length averages each kind of bond's median. The formation energy is from the elements' crystals and molecules, whose runs had their own cutoff and k-meshes, with no correction. The electrons' responses are plain r²SCAN's. The spectrum is of independent electrons on a finer mesh, with the empty bands raised by HSE06's shift. Tauc's line is fitted where α is 30,000 to 200,000 per cm, and no gap is given where it ends well below the cells' lowest transitions. The index is at 633 nm, from ε∞ in a finite field, with that spectrum's dispersion.", "check_against_measurements": {"summary": "Against measurements on dense films and bulk glasses of oxides and oxynitrides, this method's mean error, and its root-mean-square error in a change, were: density 1% low and 5% (45 cases); Young's modulus 18% low and 21% (29 cases); index 1% high and 3% (34 cases); dielectric constant κ 3% low and 37% (76 cases); Tauc gap 13% low and 23% (31 cases, and 1 with no value). Over amorphous materials of all sorts, they were 1% high and 2% for 50 bond lengths, and 1% high and 13% for 53 coordination numbers. No formation energy or thermal conductivity was compared.", "properties": {"density": {"bar": "met", "least_change_taken_as_resolved": "12%"}, "Young's modulus": {"bar": "missed, with an error in a change of 21% (23% among films), against a bar of 11% and 64% for predicting no change", "least_change_taken_as_resolved": "26%"}, "refractive index": {"bar": "missed, with an error in a change of 4.1% among films, against a bar of 3.5% and 19% for predicting no change", "least_change_taken_as_resolved": "7%"}, "dielectric constant κ": {"bar": "missed, with an error in a change of 37% (45% among films), against a bar of 15% and 90% for predicting no change", "least_change_taken_as_resolved": "57%"}, "Tauc gap": {"bar": "missed, with an error in a change of 23%, against a bar of 9% and 39% for predicting no change", "least_change_taken_as_resolved": "26%"}, "mean bond length": {"bar": "missed, with an error in a change of 2.7% among films, against a bar of 2% and 22% for predicting no change", "least_change_taken_as_resolved": "4%"}, "mean coordination number": {"bar": "missed, with an error in a change of 13% (15% among films), against a bar of 10% and 69% for predicting no change", "least_change_taken_as_resolved": "17%"}}}, "atoms_in_the_cell": {"Al": 7, "O": 66, "Si": 24, "Y": 5}, "density_g_per_cm3": 2.797, "youngs_modulus_gpa": 82.064, "mean_coordination": 4.444, "mean_bond_length_angstrom": 1.802, "formation_energy_ev_per_atom": -3.118, "static_dielectric_constant": 5.775, "refractive_index": 1.57, "tauc_gap_ev": 6.775, "bulk_modulus_gpa": 56.855, "shear_modulus_gpa": 32.58, "electronic_dielectric_constant": 2.432, "hse06_gap_between_levels_at_gamma_ev": 5.659, "failures": [], "structure_from_the_learned_potential": {"cubic_cell_side_angstrom": 11.251, "positions_angstrom": {"Al": [[9.071, 5.834, 8.623], [7.179, 6.217, 0.191], [6.171, 1.067, 8.909], [6.627, 3.474, 4.946], [6.519, 6.895, 7.299], [7.306, 3.51, 1.737], [2.586, 0.461, 2.364]], "O": [[10.278, 10.151, 2.718], [6.656, 10.624, 9.127], [7.857, 0.096, 3.08], [2.915, 2.205, 2.19], [5.785, 7.671, 5.925], [4.279, 8.694, 0.757], [10.406, 0.207, 4.813], [0.649, 7.145, 7.061], [4.015, 3.452, 8.123], [8.984, 3.966, 9.078], [7.098, 1.765, 1.288], [10.946, 5.261, 8.647], [3.865, 9.202, 4.804], [8.194, 6.54, 10.023], [4.899, 9.841, 7.15], [7.318, 4.16, 3.438], [6.418, 8.189, 8.553], [7.441, 1.895, 9.757], [11.112, 9.762, 7.303], [7.99, 0.394, 6.002], [5.451, 3.507, 1.694], [0.177, 10.544, 0.539], [8.772, 10.94, 0.641], [10.872, 1.462, 2.463], [5.637, 9.017, 2.85], [8.376, 3.295, 5.359], [1.417, 11.115, 3.433], [9.305, 3.536, 2.414], [8.324, 6.228, 1.524], [5.987, 10.609, 4.91], [7.497, 4.181, 0.054], [5.442, 5.857, 0.505], [1.096, 11.083, 9.434], [10.469, 7.291, 2.812], [8.192, 8.423, 3.062], [2.344, 5.626, 8.28], [9.208, 5.687, 4.411], [4.993, 5.913, 7.945], [4.02, 3.676, 10.88], [10.649, 3.533, 4.586], [4.616, 1.508, 9.814], [6.04, 1.891, 4.695], [2.598, 0.155, 0.585], [5.849, 1.199, 7.207], [3.643, 7.199, 9.798], [4.332, 9.671, 9.637], [5.734, 4.245, 6.188], [10.645, 1.15, 8.022], [0.528, 6.008, 4.571], [3.41, 7.763, 7.101], [10.378, 2.659, 0.134], [9.593, 8.507, 0.731], [6.175, 10.699, 0.964], [10.127, 8.041, 5.446], [0.741, 3.774, 1.864], [2.019, 3.88, 4.092], [2.033, 9.04, 10.749], [1.982, 2.645, 9.573], [3.203, 4.817, 1.822], [9.608, 7.716, 8.171], [4.175, 11.202, 2.909], [6.835, 8.189, 0.38], [7.891, 5.919, 7.322], [0.915, 4.411, 6.523], [6.39, 4.022, 8.887], [9.797, 10.265, 9.481]], "Si": [[5.336, 4.273, 7.716], [9.011, 4.113, 4.032], [4.489, 8.594, 6.175], [3.57, 8.608, 10.574], [10.948, 10.854, 8.573], [10.669, 8.201, 7.06], [5.559, 9.576, 8.591], [7.622, 3.486, 9.807], [4.545, 4.608, 0.892], [3.56, 2.804, 9.544], [3.552, 6.67, 8.282], [11.114, 0.157, 3.377], [10.386, 6.795, 4.336], [5.784, 9.058, 1.238], [10.655, 2.861, 1.677], [0.873, 5.645, 7.619], [6.395, 0.742, 5.756], [2.245, 3.674, 2.481], [0.734, 4.438, 4.902], [7.549, 0.241, 1.552], [10.038, 10.036, 1.097], [1.523, 10.573, 10.916], [4.873, 10.055, 3.83], [9.038, 7.549, 2.04]], "Y": [[8.54, 9.954, 4.46], [11.091, 2.982, 9.446], [8.313, 8.778, 9.855], [4.843, 1.516, 0.869], [9.681, 1.716, 6.108]]}}, "structure_relaxed_by_dft": {"cubic_cell_side_angstrom": 11.196, "positions_angstrom": {"Al": [[9.023, 5.806, 8.558], [7.147, 6.186, 0.178], [6.129, 1.061, 8.872], [6.565, 3.466, 4.893], [6.485, 6.836, 7.247], [7.273, 3.507, 1.724], [2.581, 0.453, 2.353]], "O": [[10.234, 10.092, 2.701], [6.628, 10.567, 9.073], [7.823, 0.106, 3.073], [2.886, 2.198, 2.18], [5.744, 7.629, 5.886], [4.259, 8.638, 0.782], [10.357, 0.202, 4.811], [0.656, 7.116, 7.026], [3.957, 3.416, 8.073], [8.926, 3.934, 9.001], [7.07, 1.773, 1.28], [10.868, 5.267, 8.627], [3.817, 9.157, 4.772], [8.152, 6.501, 9.951], [4.855, 9.798, 7.114], [7.263, 4.179, 3.413], [6.38, 8.131, 8.495], [7.408, 1.865, 9.724], [11.083, 9.732, 7.248], [7.951, 0.394, 5.986], [5.419, 3.497, 1.694], [0.196, 10.534, 0.532], [8.741, 10.902, 0.626], [10.833, 1.456, 2.472], [5.628, 8.957, 2.854], [8.307, 3.278, 5.328], [1.431, 11.034, 3.426], [9.237, 3.513, 2.404], [8.307, 6.181, 1.497], [5.959, 10.546, 4.899], [7.457, 4.168, 0.043], [5.418, 5.844, 0.498], [1.138, 11.018, 9.359], [10.45, 7.254, 2.773], [8.162, 8.375, 3.033], [2.32, 5.582, 8.27], [9.165, 5.682, 4.388], [4.963, 5.868, 7.906], [3.998, 3.669, 10.82], [10.586, 3.523, 4.562], [4.581, 1.489, 9.773], [5.992, 1.876, 4.647], [2.625, 0.154, 0.573], [5.812, 1.218, 7.174], [3.638, 7.137, 9.776], [4.311, 9.611, 9.603], [5.667, 4.225, 6.134], [10.605, 1.158, 7.986], [0.547, 5.98, 4.555], [3.375, 7.717, 7.081], [10.311, 2.63, 0.139], [9.565, 8.468, 0.703], [6.15, 10.646, 0.961], [10.089, 8.025, 5.4], [0.718, 3.782, 1.879], [2.03, 3.844, 4.105], [2.013, 8.977, 10.709], [1.946, 2.616, 9.561], [3.177, 4.811, 1.823], [9.548, 7.694, 8.104], [4.177, 11.152, 2.885], [6.816, 8.146, 0.374], [7.861, 5.867, 7.245], [0.885, 4.375, 6.519], [6.334, 3.973, 8.838], [9.78, 10.217, 9.441]], "Si": [[5.282, 4.227, 7.664], [8.949, 4.109, 4.013], [4.444, 8.547, 6.141], [3.551, 8.548, 10.545], [10.923, 10.81, 8.52], [10.625, 8.18, 7.008], [5.527, 9.519, 8.546], [7.578, 3.457, 9.754], [4.515, 4.599, 0.891], [3.522, 2.779, 9.506], [3.53, 6.624, 8.258], [11.072, 0.142, 3.379], [10.356, 6.775, 4.3], [5.77, 9.009, 1.243], [10.594, 2.845, 1.681], [0.858, 5.621, 7.6], [6.36, 0.745, 5.726], [2.228, 3.665, 2.483], [0.734, 4.41, 4.894], [7.523, 0.252, 1.544], [10.007, 9.997, 1.078], [1.541, 10.525, 10.852], [4.851, 9.999, 3.817], [9.014, 7.508, 2.008]], "Y": [[8.495, 9.896, 4.446], [11.018, 2.97, 9.403], [8.281, 8.742, 9.792], [4.818, 1.502, 0.88], [9.639, 1.725, 6.088]]}}, "run_times": ["melt and quench on the learned potential PET-MAD-S 1.6 (with VASP's single points, to correct its pressure), 6 runs (97 to 102 atoms): 3,140 to 19,658 s each on 4 vCPUs (AMD EPYC, Intel Xeon).", "r²SCAN+rVV10 relaxation in VASP, 6 runs (97 to 102 atoms): 195 to 531 s each on 16 vCPUs (AMD EPYC, Intel Xeon).", "r²SCAN response to a field in VASP, 4 runs (97 to 102 atoms): 949 to 2,365 s each on 16 vCPUs (AMD EPYC, Intel Xeon).", "r²SCAN response to a field in VASP (again, by damped steps, as the Born charges had missed their sum rule) (102 atoms): 1,784 s on 16 vCPUs (AMD EPYC).", "r²SCAN+rVV10 force constants in VASP, 4 runs (97 to 102 atoms): 509 to 728 s each on 16 vCPUs (AMD EPYC, Intel Xeon).", "r²SCAN+rVV10 elastic constants in VASP, 6 runs (97 to 102 atoms): 767 to 1,150 s each on 16 vCPUs (AMD EPYC, Intel Xeon).", "HSE06 levels in VASP, 4 runs (97 to 102 atoms): 139 to 271 s each on 16 vCPUs (AMD EPYC).", "r²SCAN optical spectrum in VASP, 4 runs (97 to 102 atoms): 556 to 902 s each on 16 vCPUs (AMD EPYC)."]}